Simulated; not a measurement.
{"formula": "WMn2B4", "space_group": "Immm", "property": "phonon-limited electrical resistivity", "method": {"name": "Harmonic phonons and their coupling to each spin's electrons by linear response in PBEsol, without spin–orbit coupling, and then the Boltzmann equation with the spins held in the ground state's order, whose result our own script scales to the converged plasma energies", "program": "dft", "known_error": "It leaves out magnons and disorder of the spins, and in our tests it gave 0.24 to 0.79 times the measured resistivities of seven magnets that are ordered at 300 K, and Fe's current a polarisation of 21%, against 77% measured in a film (arXiv:2412.20531)."}, "notes": ["The mesh of phonons stands for a supercell 12 Å wide.", "The resistivity that is given without an axis is the inverse of the conductivity's mean over directions, any mean free path is a mean too, and each plasma energy a root mean square.", "Magnons and disorder of the spins are left out. They add to the resistivity and mix the two spins' currents, the more so the nearer the ordering temperature is, which isn't calculated here. Spin–orbit coupling, which mixes the spins, is left out too, and may matter with W.", "A magnet's phonons are interpolated plainly, with no correction from the mesh for the Fermi surface, which can put λ a fifth or more off.", "These numbers are for spins that are held in order, which can itself make directions differ. If the real crystal orders only below 300 K, or not at all, then at 300 K its current isn't polarised, and any disordered moments may scatter more than the phonons do.", "It's in PBEsol since we don't run r²SCAN's linear response on magnets.", "The remaining notes are on the crystal's structure and ground state.", "r²SCAN can give a metal moments that are too large, or that the real one lacks, and can choose the wrong order."], "caution": "Some of these results are doubtful; see the notes after them.", "values": {"resistivity_300K_microohm_cm": 12, "resistivity_by_axis_300K_microohm_cm": {"a": 11, "b": 10, "c": 18}, "current_weighted_mean_free_path_300K_nm": 15, "currents_spin_polarisation_towards_the_majority_percent": 38, "largest_size_of_that_polarisation_along_any_direction_percent": 54, "carriers_by_spin": {"majority": {"plasma_energy_eV": 2.8, "states_at_fermi_level_per_eV_per_atom": 0.1, "electron_phonon_coupling_lambda": 0.13, "transport_electron_phonon_coupling": 0.15}, "minority": {"plasma_energy_eV": 3.5, "states_at_fermi_level_per_eV_per_atom": 0.21, "electron_phonon_coupling_lambda": 0.48, "transport_electron_phonon_coupling": 0.51}}}, "structure": {"cell": {"a": 3.008, "b": 3.087, "c": 12.868}, "sites": [["W", "2a", 0, 0, 0], ["Mn", "4j", 0.5, 0, 0.1866], ["B", "4i", 0, 0, 0.4287], ["B", "4j", 0.5, 0, 0.3539]], "relaxed_in": "r²SCAN", "starting_structure": "a calculated one from the Materials Project"}, "ground_state": {"method": "r²SCAN", "program": "dft", "energy_above_hull_meV_per_atom": 37, "magnetic_order": "ferromagnetic"}, "notes_on_the_results": {"notes": ["The values aren't for the structure given, but for the one to which it relaxes again in PBEsol, where its volume is 2.4% smaller. The moments within its atoms' spheres are 28% below the ground state's, and its net moment is 3.35 μB per formula unit, against the ground state's 4.20.", "The current is shared between the spins by Ziman's formula, as if only phonons scattered, and no collision flipped a spin. Its polarisation is then +38% in the mean over directions, and runs from +22% to +54% with the direction.", "Any mean free path isn't scaled to the converged plasma energies, and its convergence wasn't checked. With an eighth of the points on the mesh for the Fermi surface, the resistivity differs by up to 4%. For any spin that carries much of the current, the full mesh's density of states is within 3% of the converged one. The phonons' own mesh wasn't refined. The phonons were calculated directly at none of the wavevectors that would double the primitive cell, so an instability there could be missed."]}, "run_times": {"this_property": ["PBEsol single point, 2 runs (7 atoms, spin-polarised): 5 s (144 k-points) and 11 s (1,600 k-points) on 4 vCPUs (Intel Xeon 6975P-C).", "PBEsol relaxation (7 atoms, 576 k-points, spin-polarised, 6 steps): 26 s on 4 vCPUs (Intel Xeon Platinum 8259CL).", "PBEsol DFPT electron–phonon coupling with its ground state and Boltzmann resistivity (7 atoms, 675 k-points, 25-point q-mesh, 12,800-point fine k- and q-mesh, spin-polarised): 27 min on 60 vCPUs (AMD EPYC).", "Together these used 27 vCPU-hours."]}}